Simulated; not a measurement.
{"formula": "Ag2TiF6", "space_group": "P4_2/mnm", "property": "dielectric response", "method": {"name": "r²SCAN perturbation theory, at 0 K", "program": "dft"}, "notes": ["The indices and the reflectance, at normal incidence, hold well below the gap and above the vibrations, and the polarisability is by Clausius and Mossotti's relation. A single permittivity is a mean over directions, and the single index and the reflectance follow from the mean electronic permittivity. The principal indices are listed lowest first, and the birefringence is their spread.", "Tensors have x along a and y in the plane of a and b, and a Born tensor is that of the atom at its site's listed position, with a row for each direction of the field. An element's sites are numbered in the structure's order.", "The listed frequencies are harmonic, at Γ and transverse, with each degenerate set given once, and a negative one is imaginary. Stability away from Γ wasn't calculated.", "The remaining notes are on the crystal's structure and ground state.", "r²SCAN puts Cu's and Ag's filled d levels too high, so such a compound's gap is typically 1 to 2 eV too narrow, and can close."], "structure": {"cell": {"a": 5.188, "c": 10.321}, "sites": [["Ag", "4e", 0, 0, 0.3406], ["Ti", "2a", 0, 0, 0], ["F", "4f", 0.2548, 0.2548, 0], ["F", "8j", 0.3226, 0.3226, 0.3683]], "relaxed_in": "r²SCAN", "starting_structure": "a calculated one from the Alexandria database"}, "values": {"static_permittivity": null, "electronic_permittivity": 2.85, "ionic_permittivity": null, "refractive_index": 1.69, "principal_refractive_indices": [1.684, 1.684, 1.696], "birefringence": 0.012, "reflectance_below_the_gap": 0.066, "electronic_polarisability_Å3_per_formula_unit": 12.6, "static_permittivity_tensor": null, "electronic_permittivity_tensor": [[2.84, 0, 0], [0, 2.84, 0], [0, 0, 2.88]], "born_charges_e": [{"site": "Ag", "mean": 1.39, "tensor": [[1.33, 0.11, 0], [0.11, 1.33, 0], [0, 0, 1.5]]}, {"site": "Ti", "mean": 4.91, "tensor": [[4.91, 0.26, 0], [0.26, 4.91, 0], [0, 0, 4.9]]}, {"site": "F1", "mean": -1.29, "tensor": [[-1.54, -0.97, 0], [-0.97, -1.54, 0], [0, 0, -0.77]]}, {"site": "F2", "mean": -1.28, "tensor": [[-1.12, -0.53, -0.45], [-0.53, -1.12, -0.45], [-0.45, -0.45, -1.59]]}], "infrared_active_frequencies_cm-1": [26, 84, 106, 133, 186, 230, 245, 268, 294, 513, 517, 529], "permittivity_that_each_adds": null, "other_optical_frequencies_cm-1": [-32, -26, 13, 61, 63, 98, 110, 111, 136, 137, 142, 155, 213, 254, 256, 268, 281, 291, 311, 450, 452, 452, 592, 592, 626], "highest_polar_longitudinal_frequency_cm-1": 641}, "ground_state": {"method": "r²SCAN", "program": "dft", "energy_above_hull_meV_per_atom": 11, "magnetic_order": "none"}, "notes_on_the_results": {"notes": ["The static permittivity is too unsure to count as a result. A vibration at Γ is imaginary, at 32i cm⁻¹, so in r²SCAN the crystal would distort, unless zero-point motion or heat holds it. The ions' response holds only at a minimum. Moving the atoms along the vibration at 32i cm⁻¹ would lower the space group to Pnnm. As calculated, the static permittivity would be 8.90 in the plane of a and b and 7.81 along c, with a mean of 8.54.", "The lowest optical vibration's kinetic energy is 100% F, and the highest one's 52% F and 48% Ti.", "By site, the lowest vibration's kinetic energy is 51% F2 and 49% F1.", "The structure's symmetry forbids piezoelectricity.", "The remaining notes are on the crystal's structure and ground state.", "The crystal lies 11 meV per atom above another structure of this formula, one built by analogy with a form of Li₂HfF₆, in space group P-31m."], "on_the_method": {"known_error": "In our tests against measurements, in r²SCAN, electronic permittivities under 5, in transition metals' compounds, were typically 10% off (4 crystals)."}}, "run_times": {"this_property": ["r²SCAN DFPT Γ-point phonons, permittivity and Born charges with their ground state (18 atoms, 64 k-points, further k-points of its own for the field's response): 52 s on 16 vCPUs (AMD EPYC)."]}}